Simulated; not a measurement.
{"what": "The least recoil energy that knocks O off a surface, as in sputtering and in the ion step of plasma atomic layer etching", "surface": "bare monoclinic HfO₂(-111)", "kick": "It's given to the O atom, along the outward normal.", "series": "Other records change the material, its ending, the modifier, its coverage, the kicked atoms or the angle.", "method": "Born–Oppenheimer molecular dynamics in plane-wave PAW DFT, with r²SCAN in VASP, a cutoff of 400 eV and no dipole correction. It has Γ alone, Gaussian smearing of 0.08 eV, whose free energy it follows, and the PAW files Hf_pv and O.", "search": "The kicked atoms are given one common velocity, and the rest start still, at 0 K. Velocity Verlet moves them on VASP's forces, with no thermostat and a time step that keeps each move under about 0.1 Å. As bonds stretch, the electrons are solved again from spin-polarised starts, and a lower state is taken. A trial near the threshold then goes back to about where that state became the lower. The energy that it still gains is added to the outward motion of the kicked atoms and their ligands. A trial ends once the leading atom has turned back, or has come clear, with whatever it carries, by 2.5 Å more than the covalent radii's sum and at least 4 Å, or by 0.8 Å less once it's over the whole slab and pulled by under 0.2 eV/Å. One that does neither in 1.6 ps or 700 steps, or that nears the slab's next image, counts as not leaving. One that is clear counts as leaving if it has energy to spare. That is its kinetic energy along the normal, less the binding that remains and the numerical drift of the total energy, of which a hot molecule, or one with atoms that weren't kicked, is charged only its rise's share. The binding comes from the slab and the fragment calculated apart, each neutral and as it stands. Kicks are tried until one that takes it off and one that doesn't lie within 6%. That assumes that a stronger kick never does less, which can fail where the atom runs into others or can take them with it. Where that seemed likely, a weaker kick was tried too.", "limits": "This is one site and one direction, and counts only the first flight. What leaves is taken to be neutral, and the electrons stay in their lowest state that was found. Their total spin is free to change, which a real flight may be too quick for, and would then cost more. There are no vibrations, which would spread the threshold, and no spin–orbit coupling, which would lower it for a heavy open-shell atom. It isn't the ion energy at which sputtering begins, since an ion passes on only part of its energy, and that has to be turned outwards.", "check_against_measurements": "Three thresholds in r²SCAN were checked against electron-beam damage. A threshold's largest part is the energy to free an atom, which was checked by 24 elements' cohesive energies, without zero-point or spin–orbit terms. In r²SCAN those are a mean of 0.36 eV (6%) off, and the differences between elements 0.51 eV (25%), of which 94% have the right sign. The three thresholds meet the marks that were set beforehand, and those differences miss theirs, of 20%. Neither check has a surface of this sort, so it's unchecked.", "slab": "Hf₃₆O₇₂, over 131 Å². The slab was cut from the bulk crystal, with 3 trilayers, of which the lowest is held. Its back is bare and relaxed. Its lattice is r²SCAN+rVV10's, from our DFT code. Its free atoms were relaxed in r²SCAN in VASP, to a largest force of 0.04 eV/Å.", "threshold_in_r²SCAN": {"eV": 13.2, "between_eV": [12.99, 13.7], "found": "where the spare energy vanishes, by interpolation", "the_O_leaves_just_above_it_as": "O", "ratio_to_the_frozen_removal_energy": 1.38}, "the_kicked_atoms": {"about": "In r²SCAN, before the kick. Bonds are judged by distance, up to 1.25 times the covalent radii's sum, but none is counted between a compound's cations, and only one for an H on a non-metal. Bader's charges scatter by about 0.1 e between like atoms.", "kicked_mass_Da": 16.0, "depth_of_the_O_under_the_highest_atom_Å": 1.94, "bonds_to_the_rest_Å": {"O–Hf": [2.1, 2.11, 2.22, 2.23]}, "Bader_charges_e": {"the_kicked_O": -1.34, "mean_of_the_atoms_that_hold_it": {"Hf": 2.61}}, "the_slab's_gap_on_these_k_points_eV": 4.6}, "frozen_removal_energy": {"about": "The energy to take the kicked atoms far away with every atom frozen, theirs and the slab's, as single points on the r²SCAN structure. The slab and the free atoms are each neutral, and each the lowest that a few starting spins led to. The other methods start from r²SCAN's electronic states, and only rVV10 has long-range dispersion. Nothing relaxes, so it's more than a desorption energy.", "eV": {"r²SCAN": 9.57, "r²SCAN+rVV10": 9.7, "PBEsol": 9.79, "RPBE": 8.63, "HSE06": 9.18}, "the_methods": "agree that it costs energy", "spread_eV": 1.17, "spread_%_of_r²SCAN's": 12.2, "moments_in_r²SCAN_μB": {"free O": 2, "the slab that is left": 0.0}}, "trials_in_r²SCAN": [{"kick_eV": 12.99, "outcome": "O comes clear, but would fall back", "after_fs": 99, "steps_calculated": 65, "highest_rise_Å": 4.95, "kinetic_energy_along_the_normal_eV": 0.3, "binding_that_remains_eV": 0.35, "spare_eV": -0.21, "gained_by_changes_of_spin_state_eV": 0.06, "drift_of_the_total_energy_%_of_the_kick": 1.2}, {"kick_eV": 13.7, "outcome": "O leaves", "after_fs": 80, "steps_calculated": 60, "highest_rise_Å": 5.16, "kinetic_energy_along_the_normal_eV": 1.15, "binding_that_remains_eV": 0.39, "spare_eV": 0.62, "gained_by_changes_of_spin_state_eV": 0.08, "drift_of_the_total_energy_%_of_the_kick": 1.0}], "the_slowest_flight_that_left": {"about": "In r²SCAN, after the kick of 13.7 eV. The rise, the kinetic energy and the pull are along the normal, for the centre of mass of the kicked atoms with any ligands that hung on them, less any that have broken away. Their moment is that within the PAW spheres, which hold only part of it.", "columns": ["fs", "rise_Å", "kinetic_energy_eV", "the_cell's_potential_energy_eV", "pull_back_eV_per_Å", "moment_μB"], "rows": [[4.26, 0.54, 12.37, 1.34, 3.92, 0.0], [8.87, 1.07, 10.03, 3.5, 4.7, 0.0], [13.15, 1.52, 7.82, 5.25, 5.21, 0.0], [19.19, 2.05, 5.38, 7.13, 2.0, 0.77], [26.17, 2.58, 4.22, 8.59, 2.28, 0.89], [32.69, 3.01, 3.27, 9.44, 2.07, 0.96], [41.61, 3.53, 2.35, 9.9, 1.47, 1.03], [51.84, 4.03, 1.74, 10.28, 0.97, 1.07], [63.24, 4.52, 1.38, 10.86, 0.57, 1.15], [75.54, 5.0, 1.18, 10.81, 0.28, 1.27]], "hardest_pull_eV_per_Å": 5.36, "at_a_rise_of_Å": 1.78, "as_O_comes_clear": {"angle_from_the_normal_deg": 28, "kinetic_energy_of_its_sideways_motion_eV": 0.33, "kinetic_energy_of_the_slab_eV": 1.68, "largest_move_of_an_atom_of_the_slab_Å": 0.31}}, "least_energy_of_a_particle_that_could_give_the_kick": {"about": "By the kinematics of one elastic head-on collision, from the r²SCAN threshold. They hold only for one direct hit from behind the atom, as by an electron that has crossed a thin foil, and aren't thresholds for a plasma's ions.", "an_ion_eV": {"He": 20.6, "Ne": 13.3, "Ar": 16.1, "Kr": 24.5, "Xe": 34.0}, "an_electron_keV": 88.4}, "tests_of_the_method": {"The frozen removal energy in r²SCAN on a shifted 2×2 mesh": {"eV": 9.6, "difference_eV": 0.02, "difference_%": 0.2}}, "structure": {"about": "In Å, with atoms counted from 0.", "cell": [[11.87, 0.0, 0.0], [-4.945, 11.033, 0.0], [0.0, 0.0, 22.8]], "symbols": ["O", "O", "O", "O", "O", "O", "O", "O", "O", "Hf", "Hf", "Hf", "O", "O", "O", "Hf", "Hf", "Hf", "Hf", "Hf", "Hf", "O", "O", "O", "Hf", "Hf", "Hf", "O", "O", "O", "O", "O", "O", "O", "O", "O", "O", "O", "O", "O", "O", "O", "O", "O", "O", "Hf", "Hf", "Hf", "O", "O", "O", "Hf", "Hf", "Hf", "Hf", "Hf", "Hf", "O", "O", "O", "Hf", "Hf", "Hf", "O", "O", "O", "O", "O", "O", "O", "O", "O", "O", "O", "O", "O", "O", "O", "O", "O", "O", "Hf", "Hf", "Hf", "O", "O", "O", "Hf", "Hf", "Hf", "Hf", "Hf", "Hf", "O", "O", "O", "Hf", "Hf", "Hf", "O", "O", "O", "O", "O", "O", "O", "O", "O"], "positions": [[-3.286, 10.529, 2.0], [2.319, 6.852, 2.0], [7.924, 3.174, 2.0], [4.985, 4.093, 2.448], [10.59, 0.416, 2.448], [-0.62, 7.771, 2.448], [4.385, 0.5, 2.553], [5.045, 7.855, 2.553], [-1.22, 4.177, 2.553], [-1.768, 9.662, 2.904], [3.837, 5.984, 2.904], [9.442, 2.306, 2.904], [2.559, 4.306, 2.949], [8.164, 0.628, 2.949], [-3.046, 7.983, 2.949], [3.79, 2.556, 3.16], [4.451, 9.911, 3.16], [-1.815, 6.234, 3.16], [0.645, 3.773, 3.445], [6.25, 0.095, 3.445], [6.91, 7.45, 3.445], [1.771, 1.988, 3.136], [2.431, 9.343, 3.136], [8.036, 5.665, 3.136], [0.579, 0.316, 3.425], [1.239, 7.671, 3.425], [6.844, 3.994, 3.425], [5.826, 2.098, 3.943], [6.486, 9.454, 3.943], [0.221, 5.776, 3.943], [0.09, 9.564, 4.154], [5.695, 5.886, 4.154], [-0.571, 2.208, 4.154], [-2.697, 10.416, 4.492], [2.908, 6.738, 4.492], [8.513, 3.06, 4.492], [3.738, 2.889, 5.126], [4.398, 10.244, 5.126], [-1.868, 6.567, 5.126], [1.03, 3.856, 5.49], [6.635, 0.179, 5.491], [7.295, 7.534, 5.49], [0.225, 0.263, 5.724], [0.885, 7.619, 5.724], [6.49, 3.941, 5.724], [5.486, 2.024, 6.025], [6.146, 9.379, 6.025], [-0.119, 5.702, 6.025], [4.219, 0.429, 6.198], [4.879, 7.784, 6.198], [-1.386, 4.106, 6.198], [0.368, 9.592, 6.267], [5.973, 5.914, 6.267], [-0.292, 2.236, 6.267], [-2.666, 10.894, 6.492], [2.939, 7.217, 6.492], [8.544, 3.539, 6.492], [-1.57, 9.025, 6.571], [4.035, 5.347, 6.572], [9.64, 1.67, 6.572], [2.766, 3.751, 6.733], [8.371, 0.073, 6.733], [-2.839, 7.428, 6.733], [1.763, 1.837, 7.03], [2.424, 9.192, 7.03], [8.029, 5.515, 7.03], [1.616, 5.596, 7.261], [7.221, 1.918, 7.262], [-3.989, 9.273, 7.262], [4.516, 2.888, 7.629], [5.176, 10.243, 7.629], [-1.09, 6.565, 7.628], [0.398, 10.054, 8.271], [6.003, 6.375, 8.272], [-0.263, 2.697, 8.272], [-2.396, 10.923, 8.604], [3.21, 7.246, 8.603], [8.814, 3.568, 8.604], [2.425, 3.68, 8.816], [8.031, 0.002, 8.817], [-3.18, 7.357, 8.816], [1.403, 1.784, 9.338], [2.063, 9.139, 9.338], [7.668, 5.461, 9.338], [0.22, 0.109, 9.637], [0.879, 7.464, 9.632], [6.485, 3.786, 9.638], [2.001, 5.683, 9.307], [7.606, 2.005, 9.308], [-3.604, 9.36, 9.308], [4.464, 3.218, 9.593], [5.125, 10.573, 9.593], [-1.141, 6.896, 9.592], [5.689, 1.472, 9.791], [6.35, 8.827, 9.791], [0.084, 5.15, 9.792], [-0.529, 10.827, 9.846], [5.076, 7.149, 9.846], [-1.189, 3.472, 9.846], [-1.738, 8.961, 10.192], [3.867, 5.284, 10.192], [9.472, 1.606, 10.192], [3.269, 1.685, 10.296], [3.929, 9.04, 10.296], [-2.336, 5.362, 10.296], [0.322, 2.612, 10.751], [0.981, 9.965, 10.751], [6.587, 6.289, 10.752]], "held_atoms": [0, 1, 2, 3, 4, 5, 6, 7, 8, 9, 10, 11, 12, 13, 14, 15, 16, 17, 18, 19, 20, 21, 22, 23, 24, 25, 26, 27, 28, 29, 30, 31, 32, 33, 34, 35], "kicked_atoms": [78], "direction_of_the_kick": [0, 0, 1], "moves_of_over_0.2_Å_by_the_end_of_the_trial_at_13.7_eV": {"O 78": [0.1, 0.98, 5.16], "O 100": [-0.11, -0.21, -0.13], "O 102": [-0.17, 0.2, 0.16]}}, "run_times": ["r²SCAN relaxation in VASP (108 atoms): 691 s on 32 vCPUs (AMD EPYC).", "single point in VASP (r²SCAN), 6 runs (107 to 108 atoms): 184 to 614 s each on 32 vCPUs (AMD EPYC, Intel Xeon).", "single points of a free atom or molecule in VASP, in several spin states (r²SCAN) (1 atoms): 37 s on 16 vCPUs (AMD EPYC).", "a leg of a r²SCAN trajectory in VASP, 6 runs (108 atoms): 2,956 to 6,267 s each on 32 vCPUs (AMD EPYC).", "single points in VASP (r²SCAN, r²SCAN+rVV10, PBEsol, RPBE), 2 runs (107 to 108 atoms): 199 to 297 s each on 32 vCPUs (AMD EPYC).", "single points of a free atom or molecule in VASP, in several spin states (r²SCAN, r²SCAN+rVV10, PBEsol, RPBE) (1 atoms): 45 s on 16 vCPUs (AMD EPYC).", "r²SCAN single point in VASP, with Bader's charges by critic2 (108 atoms): 170 s on 32 vCPUs (AMD EPYC).", "single points in VASP (r²SCAN, HSE06), 2 runs (107 to 108 atoms): 912 to 957 s each on 32 vCPUs (AMD EPYC).", "single points of a free atom or molecule in VASP, in several spin states (r²SCAN, HSE06) (1 atoms): 55 s on 16 vCPUs (AMD EPYC)."]}